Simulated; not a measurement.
{"formula": "SrTiV2O8", "space_group": "C2/m", "property": "refractive index and optical absorption", "method": {"name": "r²SCAN by independent particles, moved to HSE06's gap, without excitons, local fields, phonons or spin–orbit coupling", "program": "dft", "known_error": "In our tests on 54 crystals with direct gaps over 1.2 eV, it missed the refractive index measured below the gap by 3% on average, while Abbe numbers were about a quarter too high, and absorption near the edge was often only half the measured."}, "notes": ["The onsets share the error of HSE06's gap. In our tests on 25 oxides of early transition metals to which it gave 2 to 4 eV, HSE06 missed the measured gap, mostly an edge of absorption, by 0.4 eV on average, and was usually too wide.", "Coordinates of k are in the reciprocal axes of the conventional cell.", "The remaining notes are on the crystal's structure and ground state.", "In our tests on thirteen oxides of pentavalent V, the gap in r²SCAN was from 13% narrower than the measured one to 30% wider, and more often wider."], "caution": "The crystal's structure or ground state is in some doubt; see the notes after the results.", "values": {"refractive_index_at_long_wavelengths": 2.06, "electronic_permittivity": 4.23, "refractive_index_at_589_nm": 2.13, "refractive_index_at_589_nm_by_polarisation": {"at 9° from a": 2.12, "along b": 2.13, "nearly perpendicular to the ab plane": 2.15}, "birefringence_at_long_wavelengths": 0.036, "birefringence_at_589_nm": 0.031, "abbe_number": 19, "onset_of_direct_absorption_at_1_per_μm_eV": 4.04, "onset_above_band_gap_eV": 0.22, "onset_of_direct_absorption_at_10_per_μm_eV": 4.55, "direct_absorption_at_589_nm_per_μm": 0, "efficiency_of_an_ideal_solar_cell_0.5_μm_thick_by_direct_absorption_percent": 0.0}, "structure": {"cell": {"a": 8.569, "b": 5.608, "c": 7.175, "beta": 91.98}, "sites": [["Sr", "2a", 0, 0, 0], ["Ti", "2c", 0, 0, 0.5], ["V", "4i", 0.367, 0, 0.7182], ["O", "4i", 0.2213, 0, 0.5523], ["O", "4i", 0.2962, 0, 0.9287], ["O", "8j", 0.022, 0.2403, 0.3037]], "relaxed_in": "r²SCAN", "starting_structure": "a calculated one, made by putting other elements into a structure from the Materials Project or the Crystallography Open Database and relaxing it with the learned potential PET-OMat"}, "ground_state": {"method": "r²SCAN", "program": "dft", "energy_above_hull_meV_per_atom": 5, "magnetic_order": "none"}, "notes_on_the_results": {"notes": ["Every transition is moved up by 1.11 eV, which makes the least direct gap 3.90 eV, as in HSE06. The band gap in HSE06 is 3.82 eV, and without phonons nothing is absorbed between the two.", "The transition across r²SCAN's least direct gap, at the zone-boundary point k = (0, 0, 0.5), is forbidden or nearly so: its Kane energy 2|p|²/m is under 0.01 eV. The first transition at that point whose mean Kane energy is 1 eV or more lies 1.24 eV higher.", "Some polarisation reaches 1 per μm at 4.01 eV, and at 4.47 eV all of them do, a spread of 0.46 eV. The first polarisation lies along b and the last at 34° from c, 90° apart.", "Up to 11 eV, the mean ε₂, smoothed, has peaks of 6.2 at 5.7 eV, 4.7 at 6.8 eV and 4.8 at 9.3 eV.", "The remaining notes are on the crystal's structure and ground state.", "The crystal lies 5 meV per atom above another structure of this formula, one built by analogy with a form of SrTiP₂O₈, in space group C2/c."]}, "run_times": {"this_property": ["HSE06 single point with band energies (12 atoms, 64 k-points, bands at 4 k-points): 19 s on 16 vCPUs (AMD EPYC).", "r²SCAN single point with independent-particle optics, 2 runs (12 atoms, 96 k-points): 18 s (1 k-point for the optics, 40 empty bands) and 2.7 min (58 empty bands) on 4 vCPUs (AMD EPYC).", "Together these used 17 vCPU-minutes."]}}